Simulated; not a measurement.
{"formula": "PtAu2Ga2Sn2", "space_group": "C2/m", "property": "plasma frequency and Fermi velocity", "method": {"name": "r²SCAN", "program": "The DFT code and BoltzTraP2 26.3.1", "known_error": "In our tests on 28 metals, its plasma frequencies missed the measured ones by 13% in the median and were mostly too high, most of all in the magnets Fe and FeSn, at 1.7 and 2.6 times the measured."}, "notes": ["BoltzTraP2 interpolated the bands from 3162 irreducible k-points. The sums over the Fermi surface are at 300 K, without spin–orbit coupling. The plasma frequency is Drude's, unscreened. All electrons are taken to have one mean free path λ, which isn't calculated. Correlations that make electrons heavier are left out."], "structure": {"cell": {"a": 12.794, "b": 3.965, "c": 6.353, "beta": 117.51}, "sites": [["Pt", "2a", 0, 0, 0], ["Au", "4i", 0.2617, 0, 0.3265], ["Ga", "4i", 0.088, 0, 0.4529], ["Sn", "4i", 0.3712, 0, 0.0449]], "relaxed_in": "r²SCAN", "starting_structure": "a calculated one from the Alexandria database"}, "values": {"plasma_frequency_eV": 6.06, "rms_fermi_velocity_1e5_m_per_s": 8.85, "resistivity_times_mean_free_path_1e-16_ohm_m2": 12.6, "lowest_plasma_frequency_eV": 4.69, "highest_plasma_frequency_eV": 6.77, "resistivity_times_mean_free_path_along_best_axis_1e-16_ohm_m2": 10.6, "resistivity_times_mean_free_path_along_worst_axis_1e-16_ohm_m2": 18.9}, "ground_state": {"method": "r²SCAN", "program": "dft", "energy_above_hull_meV_per_atom": 95, "magnetic_order": "none"}, "notes_on_the_results": {"notes": ["The plasma frequency is 6.77 eV along b, 6.50 at 18° from [10−1] and 4.69 at 23° from [101], with a root mean square of 6.06. On their own k-mesh, these sums have 0.37 states per eV and atom at the Fermi level.", "The resistivity times λ is 10.6 × 10⁻¹⁶ Ω m² along b, 11.0 at 20° from [10−1] and 18.9 at 21° from [101], with a harmonic mean of 12.6."]}, "run_times": {"this_property": ["r²SCAN single point with band energies, 8 runs (7 atoms, 324 k-points): from 7 s (bands at 414 k-points) to 43 s (bands at 1,581 k-points) on 16 vCPUs, summing to 2.4 min.", "BoltzTraP2, band interpolation and Boltzmann transport, 4 runs (7 atoms, 6 bands): from 11 s (137 irreducible k-points) to 74 s (3,162 irreducible k-points) on 4 vCPUs (AMD EPYC), summing to 1.9 min.", "Together these used 47 vCPU-minutes."]}}